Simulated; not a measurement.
{"formula": "ScFe4Ge6", "space_group": "Fmm2", "property": "relaxed structure and formation energy", "method": {"name": "r²SCAN", "program": "dft", "known_error": "On magnetic metals in our tests, it missed measured formation enthalpies by 0.08 eV per atom and volumes by 2% on average. Its competing phases and elements may have used any of our builds. Put on one zero, their energies agreed within 0.13 meV per atom in nine of ten, but about one magnetic run in fifty ended in another state."}, "notes": ["A learned potential took the relaxation's first steps, and DFT finished it. No distortion of lower symmetry was looked for, except any that an order of spins or orbitals brings, so the crystal may be unstable against one.", "The hull is built from a list of measured and predicted phases of these elements, in the same method. Most of those were relaxed by a learned potential and then loosely by DFT, which in a few left the potential's cell as it was.", "In our tests the cohesive energies of 22 transition metals missed by 0.4 eV per atom on average, and a compound carries its elements' errors in proportion.", "A label such as Fe1 counts that element's sites, in the structure's order.", "The formation energy is relative to hcp Sc (ferromagnetic in r²SCAN, unlike the real metal; the moments lower that metal by about 40 meV per Sc atom), ferromagnetic bcc Fe and diamond Ge.", "r²SCAN puts the magnetic metals Cr, Fe and Co too low in energy beside many of their compounds, so one that has been made can seem unstable, most of all where that element is among its competing phases. In our tests, the formation energies of CoSb, Co₂P, Zr₂Co, HfCo₂, FeGe, FeSi and Cr₃Si lay about 0.1 to 0.2 eV per atom above measured ones, but those of Pt's alloys with Cr or Fe (CrPt₃, FePt, FePt₃ and Fe₃Pt) lay about as far below.", "r²SCAN can give a metal moments that are too large, or that the real one lacks, and can choose the wrong order."], "caution": "Some of these results are doubtful; see the notes after them.", "values": {"formation_energy_eV_per_atom": -0.078, "energy_above_hull_meV_per_atom": 141, "cohesive_energy_eV_per_atom": 4.26, "band_gap_eV": 0.0, "states_at_fermi_level_per_eV_per_atom": 0.11, "unenhanced_sommerfeld_coefficient_mJ_per_K2_per_mol_of_atoms": 0.27, "density_g_per_cm3": 7.13, "volume_Å3_per_atom": 14.9, "magnetic_order": "antiferromagnetic", "kind_of_order_is_decided_in_this_method": true, "net_moment_μB_per_formula_unit": 0.0, "dimensions_of_bonding": 3, "is_polar": true, "nearest_neighbours_Å": {"Fe–Ge": 2.27, "Sc–Ge": 2.92}, "neighbours": {"Sc": "12 Ge at 2.92 to 3.33 Å and 4 Fe (2 at 2.94 and 2 at 3.04 Å)", "Fe1": "6 Ge at 2.27 to 2.57 Å, 3 Fe (2 at 2.50 and 1 at 2.87 Å) and 1 Sc at 3.04 Å", "Fe2": "6 Ge at 2.27 to 2.49 Å, 3 Fe (2 at 2.50 and 1 at 2.88 Å) and 1 Sc at 2.94 Å", "Ge1": "4 Fe at 2.40 Å, 4 Ge (2 at 2.85 and 2 at 2.91 Å) and 2 Sc at 3.07 Å", "Ge2": "4 Fe (1 at 2.27, 2 at 2.37 and 1 at 2.57 Å), 5 Ge (2 at 2.91, 1 at 3.04 and 2 at 3.20 Å) and 2 Sc at 3.10 and 3.27 Å", "Ge3": "4 Fe (1 at 2.27, 2 at 2.39 and 1 at 2.49 Å), 9 Ge (2 at 2.85 and 7 at 3.20 to 3.43 Å) and 2 Sc at 2.92 and 3.33 Å"}, "lowest_mixture_of_other_formulas": [{"formula": "ScFe6Ge6", "space_group": "P6/mmm", "share_of_atoms": 0.788, "formation_energy_eV_per_atom": -0.21, "structure_is_from": "the Materials Project"}, {"formula": "Ge", "share_of_atoms": 0.151}, {"formula": "ScGe", "space_group": "Cmcm", "share_of_atoms": 0.061, "formation_energy_eV_per_atom": -0.895, "structure_is_from": "the Materials Project"}], "energy_above_that_mixture_meV_per_atom": 141}, "structure": {"cell": {"a": 8.651, "b": 8.685, "c": 8.725}, "sites": [["Sc", "4a", 0, 0, 0], ["Fe", "8c", 0, 0.1653, 0.3967], ["Fe", "8d", 0.1662, 0, 0.5632], ["Ge", "8b", 0.25, 0.25, 0.4809], ["Ge", "8c", 0, 0.1753, 0.6907], ["Ge", "8d", 0.1864, 0, 0.2787]], "relaxed_in": "r²SCAN", "before_relaxation": {"source": "a calculated one from the Alexandria database", "space_group": "I-42m", "cell": {"a": 6.15, "c": 8.757}, "sites": [["Sc", "2a", 0, 0, 0], ["Fe", "8i", 0.1677, 0.1677, 0.4186], ["Ge", "4c", 0, 0.5, 0], ["Ge", "8i", 0.1802, 0.1802, 0.7069]]}}, "notes_on_the_results": {"notes": ["The states at the Fermi level are averaged over about 0.1 eV. Its bands overlap so little that this average may be what gives it most of them, so they and the Sommerfeld coefficient are only rough.", "The crystal's relaxation began in space group I-42m with 11 atoms in the primitive cell, and didn't keep that symmetry.", "Another structure of this formula, one from Alexandria in space group I-42m, lies 1 meV per atom above the crystal, which counts as a tie, and has nearly the same volume.", "It has no gap, as the valence and conduction bands overlap, by at least 0.11 eV."]}, "run_times": {"relaxation_and_ground_state": ["The learned potential PET-OMat, first guess at the structure, which DFT may not use (11 atoms): 12 s on 4 vCPUs (AMD EPYC).", "r²SCAN single point, 7 runs (11 atoms): from 13 s (7×7×7 k-mesh, light settings) to 42 s (75 k-points, spin-polarised) on 4 vCPUs (AMD EPYC), summing to 3.1 min.", "r²SCAN single point, 19 runs (spin-polarised): from 16 s (11 atoms, 6×6×6 k-mesh, light settings) to 93 s (22 atoms, 216 k-points, light settings) on 16 vCPUs, summing to 11 min.", "r²SCAN relaxation, 8 runs (spin-polarised): from 13 s (11 atoms, 6×6×6 k-mesh, 2 steps) to 76 s (11 atoms, 6×6×6 k-mesh, 11 steps) on 16 vCPUs (AMD EPYC), summing to 4.8 min.", "r²SCAN single point (11 atoms, 6×6×6 k-mesh, spin-polarised, light settings): 69 s on 4 vCPUs (AMD EPYC).", "r²SCAN single point (22 atoms, 216 k-points, spin-polarised, light settings): 4.8 min on 32 vCPUs (AMD EPYC).", "r²SCAN single point with band energies, 3 runs (22 atoms, 256 k-points, spin-polarised): from 58 s (bands at 17 k-points) to 2.5 min (bands at 139 k-points) on 16 vCPUs (AMD EPYC), summing to 4.6 min.", "Together these used 8.3 vCPU-hours."]}}